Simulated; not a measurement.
{"material": "amorphous Sn₅₂Ga₄₀Al₈ oxide", "family": "amorphous oxide semiconductors", "design": {"base": "Sn", "second": "Ga", "second_percent": 40, "third": "Al", "third_percent": 8, "fourth": null, "fourth_percent": 0}, "nominal_atomic_percent": {"Al": 2.9, "Ga": 14.49, "O": 63.77, "Sn": 18.84}, "method": "One cell of this glass, which learned potentials quenched from the melt and DFT then relaxed. One cell's values scatter about the glass's. Springs kept the hot anions from pairing. So fast a quench leaves more disorder than a real glass has, and the composition may really crystallise or unmix. VASP then calculated the cells in r²SCAN+rVV10 at one k-point, without spin. A cell counts as relaxed if no force is over 0.15 eV/Å. A learned potential proposes how the ions follow a strain or a field, and directions in which it slides are pinned. That can leave one cell's modulus a fifth too high. The moduli are Voigt's averages, an upper bound. Neighbours are counted within 1.32 times the cation's usual distance to its three nearest anions, and their means are over the cations. The mean bond length averages each kind of bond's median. The formation energy is from the elements' crystals and molecules, whose runs had their own cutoff and k-meshes, with no correction. The electrons' responses are plain r²SCAN's. ε∞ is from our DFT code, by perturbation theory on a 3×3×3 mesh, with the cells as VASP had relaxed them. The ions' part of κ is VASP's, with Born charges from a finite field at one k-point. The spectrum is VASP's, of independent electrons on a 3×3×3 mesh, with the empty bands raised by HSE06's shift. Tauc's line is fitted where α is 30,000 to 200,000 per cm, and no gap is given where it ends well below the cells' lowest transitions. The index is at 633 nm, from our DFT code's ε∞, with that spectrum's dispersion.", "check_against_measurements": {"summary": "Against measurements on dense films and bulk glasses of oxides and oxynitrides, this method's mean error, and its root-mean-square error in a change, were: density 1% low and 5% (45 cases); Young's modulus 18% low and 21% (29 cases); index 1% high and 3% (34 cases); dielectric constant κ 3% low and 37% (76 cases); Tauc gap 13% low and 23% (31 cases, and 1 with no value). Over amorphous materials of all sorts, they were 1% high and 2% for 50 bond lengths, and 1% high and 13% for 53 coordination numbers. No formation energy or thermal conductivity was compared. Those cases had ε∞ from VASP's finite field at one k-point, so the index and κ with our DFT code's ε∞ haven't been compared with measurements.", "properties": {"density": {"bar": "met", "least_change_taken_as_resolved": "12%"}, "Young's modulus": {"bar": "missed, with an error in a change of 21% (23% among films), against a bar of 11% and 64% for predicting no change", "least_change_taken_as_resolved": "26%"}, "refractive index": {"bar": "missed, with an error in a change of 4.1% among films, against a bar of 3.5% and 19% for predicting no change", "least_change_taken_as_resolved": "7%"}, "dielectric constant κ": {"bar": "missed, with an error in a change of 37% (45% among films), against a bar of 15% and 90% for predicting no change", "least_change_taken_as_resolved": "57%"}, "mean bond length": {"bar": "missed, with an error in a change of 2.7% among films, against a bar of 2% and 22% for predicting no change", "least_change_taken_as_resolved": "4%"}, "mean coordination number": {"bar": "missed, with an error in a change of 13% (15% among films), against a bar of 10% and 69% for predicting no change", "least_change_taken_as_resolved": "17%"}}}, "atoms_in_the_cell": {"Al": 3, "Ga": 15, "O": 65, "Sn": 19}, "density_g_per_cm3": 6.129, "youngs_modulus_gpa": 149.042, "mean_coordination": 5.378, "mean_bond_length_angstrom": 2.002, "formation_energy_ev_per_atom": -1.963, "static_dielectric_constant": 12.834, "refractive_index": 2.047, "bulk_modulus_gpa": 123.554, "shear_modulus_gpa": 57.37, "electronic_dielectric_constant": 4.035, "hse06_gap_between_levels_at_gamma_ev": 2.782, "failures": [], "structure_from_the_learned_potential": {"cubic_cell_side_angstrom": 10.638, "positions_angstrom": {"Al": [[8.469, 10.336, 5.045], [9.178, 0.298, 10.36], [6.354, 1.763, 3.85]], "Ga": [[3.359, 2.799, 7.907], [5.663, 9.811, 7.068], [2.547, 4.982, 10.54], [10.025, 7.944, 6.662], [7.533, 6.353, 1.449], [6.877, 8.797, 9.882], [9.283, 2.767, 4.305], [0.048, 0.109, 7.535], [5.504, 10.313, 1.54], [5.761, 9.347, 4.447], [1.277, 2.742, 2.397], [0.568, 8.777, 10.374], [1.559, 1.358, 5.359], [1.001, 10.135, 3.045], [3.694, 7.528, 9.494]], "O": [[0.085, 10.523, 9.354], [7.649, 7.062, 10.288], [3.076, 2.018, 6.115], [6.985, 3.007, 2.604], [3.752, 7.802, 7.415], [4.342, 9.878, 5.678], [5.971, 0.127, 3.236], [9.516, 9.338, 0.43], [5.106, 6.255, 8.794], [9.511, 9.841, 6.431], [8.278, 0.767, 1.321], [9.867, 10.191, 3.565], [4.148, 3.944, 0.196], [8.625, 3.91, 5.732], [1.481, 10.462, 6.375], [3.36, 6.76, 0.666], [8.87, 4.94, 0.885], [4.736, 8.037, 3.221], [6.07, 5.353, 0.985], [1.646, 1.635, 0.969], [9.976, 5.234, 3.601], [9.718, 7.878, 8.473], [5.97, 5.27, 5.966], [6.82, 9.03, 1.206], [1.554, 6.595, 2.691], [10.058, 4.536, 8.778], [7.712, 2.162, 7.747], [9.668, 2.072, 10.331], [9.032, 7.321, 2.209], [4.513, 2.313, 3.13], [5.252, 3.151, 8.337], [1.953, 3.847, 3.894], [3.521, 4.363, 6.677], [8.396, 6.876, 6.267], [2.326, 8.962, 9.65], [5.251, 0.949, 0.188], [6.817, 10.35, 5.766], [2.228, 9.038, 3.935], [1.21, 4.342, 1.081], [5.875, 7.763, 5.563], [2.716, 1.233, 8.957], [6.926, 3.061, 10.472], [4.976, 8.847, 9.923], [0.847, 5.084, 6.356], [7.801, 8.874, 4.003], [0.023, 2.383, 5.462], [7.017, 6.125, 3.35], [2.389, 6.172, 9.115], [1.273, 7.746, 6.889], [9.981, 2.797, 2.605], [8.076, 1.388, 4.414], [5.051, 0.374, 8.27], [5.729, 2.67, 5.29], [1.613, 1.171, 3.547], [2.105, 3.663, 9.08], [1.217, 9.087, 1.536], [4.422, 4.845, 3.455], [7.681, 10.535, 9.475], [2.993, 6.566, 5.14], [7.377, 5.112, 8.28], [0.264, 1.964, 7.885], [0.134, 6.861, 10.622], [10.477, 7.452, 4.843], [3.729, 9.871, 1.387], [6.729, 8.557, 7.994]], "Sn": [[8.572, 9.487, 2.165], [6.816, 3.575, 6.715], [2.943, 8.104, 2.131], [5.836, 4.674, 9.704], [8.51, 2.828, 1.185], [6.46, 1.488, 9.191], [5.195, 3.751, 1.907], [10.198, 3.648, 7.041], [8.652, 6.862, 4.255], [2.673, 8.824, 5.915], [9.258, 6.207, 9.38], [1.152, 5.783, 4.468], [3.793, 3.377, 4.804], [6.515, 6.754, 7.245], [1.028, 2.1, 9.807], [2.56, 6.08, 7.171], [5.184, 6.409, 4.325], [10.588, 5.844, 1.687], [3.692, 10.458, 9.967]]}}, "structure_relaxed_by_dft": {"cubic_cell_side_angstrom": 10.621, "positions_angstrom": {"Al": [[8.458, 10.342, 5.034], [9.169, 0.294, 10.34], [6.349, 1.769, 3.85]], "Ga": [[3.355, 2.786, 7.891], [5.642, 9.792, 7.055], [2.538, 4.99, 10.529], [10.01, 7.936, 6.652], [7.511, 6.348, 1.452], [6.876, 8.784, 9.875], [9.266, 2.811, 4.282], [0.045, 0.108, 7.528], [5.491, 10.296, 1.539], [5.758, 9.337, 4.439], [1.288, 2.727, 2.388], [0.555, 8.743, 10.327], [1.552, 1.349, 5.35], [0.999, 10.12, 3.03], [3.69, 7.526, 9.475]], "O": [[0.093, 10.506, 9.35], [7.634, 7.043, 10.271], [3.075, 2.003, 6.113], [6.972, 3.01, 2.599], [3.768, 7.797, 7.396], [4.329, 9.87, 5.655], [5.984, 0.139, 3.228], [9.483, 9.307, 0.422], [5.084, 6.238, 8.777], [9.494, 9.824, 6.414], [8.267, 0.76, 1.318], [9.845, 10.201, 3.564], [4.129, 3.923, 0.188], [8.603, 3.935, 5.731], [1.483, 10.433, 6.37], [3.363, 6.742, 0.667], [8.847, 4.928, 0.88], [4.731, 8.02, 3.204], [6.046, 5.339, 0.989], [1.652, 1.608, 0.957], [9.946, 5.196, 3.617], [9.734, 7.87, 8.481], [5.947, 5.261, 5.96], [6.808, 8.995, 1.217], [1.554, 6.565, 2.682], [10.037, 4.517, 8.764], [7.713, 2.16, 7.728], [9.658, 2.066, 10.314], [9.029, 7.301, 2.218], [4.498, 2.293, 3.124], [5.245, 3.149, 8.32], [1.955, 3.842, 3.887], [3.518, 4.356, 6.661], [8.386, 6.855, 6.276], [2.327, 8.953, 9.62], [5.241, 0.972, 0.197], [6.813, 10.347, 5.764], [2.217, 9.011, 3.926], [1.205, 4.319, 1.081], [5.875, 7.751, 5.552], [2.7, 1.231, 8.936], [6.924, 3.058, 10.448], [4.969, 8.853, 9.92], [0.85, 5.073, 6.354], [7.797, 8.858, 4.002], [0.023, 2.392, 5.44], [6.996, 6.113, 3.35], [2.366, 6.177, 9.098], [1.278, 7.728, 6.878], [9.972, 2.793, 2.578], [8.065, 1.417, 4.421], [5.029, 0.386, 8.257], [5.718, 2.673, 5.28], [1.632, 1.171, 3.532], [2.103, 3.669, 9.06], [1.2, 9.052, 1.524], [4.422, 4.828, 3.44], [7.667, 10.527, 9.458], [3.002, 6.555, 5.125], [7.365, 5.106, 8.28], [0.263, 1.963, 7.87], [0.141, 6.823, 10.607], [10.465, 7.439, 4.827], [3.705, 9.866, 1.395], [6.726, 8.543, 7.988]], "Sn": [[8.564, 9.469, 2.165], [6.805, 3.571, 6.704], [2.935, 8.089, 2.127], [5.824, 4.665, 9.693], [8.494, 2.822, 1.176], [6.448, 1.492, 9.168], [5.176, 3.728, 1.897], [10.182, 3.638, 7.026], [8.635, 6.844, 4.259], [2.672, 8.805, 5.9], [9.242, 6.187, 9.366], [1.153, 5.768, 4.464], [3.783, 3.367, 4.798], [6.494, 6.744, 7.239], [1.026, 2.11, 9.79], [2.562, 6.067, 7.163], [5.167, 6.396, 4.32], [10.562, 5.82, 1.693], [3.678, 10.457, 9.963]]}}, "run_times": ["r²SCAN response to a field in our DFT code, 4 runs (97 to 102 atoms): 28 to 34 s each on one H100."]}